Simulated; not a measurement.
{"formula": "Ca2PdPtSn4", "space_group": "Amm2", "property": "surface energy and work function", "of": {"face": "(1 0 0)", "termination": "half a plane of CaPd, with Sn at 1.54 Å beneath it as cut"}, "method": {"name": "r²SCAN on a slab", "program": "dft", "known_error": "In our r²SCAN tests, work functions were 0.2 eV too low on average and up to 0.7 (37 faces of 16 crystals), and five elements' mean surface energies within 21% of measurement; compounds' are untested."}, "notes": ["The surface stress is rough: in our test on one face of a metal, it went from 0.8 to 1.9 N/m with the mesh and the thickness.", "The cut leaves half of one plane on each side, and a face that ends in a whole plane can have very different values.", "The cut breaks 20.2 Ca–Sn (3.23 to 3.59 Å), 12.1 Pd–Sn (2.78 to 2.80 Å), 4.0 Ca–Pd (3.37 Å) and 4.0 Sn–Sn (3.08 Å) bonds per nm², for the two new faces together.", "The slab is bare and stoichiometric. A learned potential (PET-OMat) chose its cut and starting positions, from which r²SCAN relaxed it. A reconstruction may have been missed, and no other thickness was tried.", "The values leave out spin–orbit coupling."], "values": {"surface_energy_J_per_m2": 0.9, "work_function_eV": 3.12, "tensile_surface_stress_averaged_over_directions_N_per_m": 0.8, "outer_atoms_move_out_from_slab_middle_A": {"Ca": -0.31, "Pd": -0.65}}, "structure": {"cell": {"a": 7.504, "b": 4.409, "c": 11.216}, "sites": [["Ca", "2a", 0, 0, 0], ["Ca", "2b", 0.5, 0, 0.1389], ["Pd", "2a", 0, 0, 0.2728], ["Pt", "2b", 0.5, 0, 0.866], ["Sn", "4c", 0.2052, 0, 0.7106], ["Sn", "4c", 0.2944, 0, 0.4258]], "relaxed_in": "r²SCAN", "starting_structure": "a calculated one from the Open Quantum Materials Database", "slab": {"atoms": 32, "thickness_A": 15.0, "surface_cell": {"a": 6.03, "b": 8.67, "gamma": 71.2}}}, "ground_state": {"method": "r²SCAN", "program": "dft", "energy_above_hull_meV_per_atom": 5, "magnetic_order": "none"}, "notes_on_the_results": {"notes": ["Another cut of this face gives 0.77 J/m², as the mean of its two sides.", "Another cut of this face gives 0.79 J/m², as the mean of its two sides."]}, "run_times": {"this_property": ["The learned potential PET-OMat, first guess at the structure, which DFT may not use (8 atoms): 9 s on 4 vCPUs (AMD EPYC).", "The learned potential PET-OMat, screening and relaxations of candidate slabs, 3 runs (at most 112 atoms): from 32 s (1 face) to 3.5 min (14 faces) on 16 vCPUs, summing to 4.7 min.", "r²SCAN relaxation in a fixed cell, 5 runs (cell with vacuum): from 42 s (24 atoms, 45 k-points, 5 steps) to 1.7 min (32 atoms, 30 k-points, 5 steps) on 16 vCPUs, summing to 5.8 min.", "r²SCAN single point, 9 runs: from 21 s (8 atoms, 1,200 k-points) to 3.0 min (32 atoms, 63 k-points, cell with vacuum) on 16 vCPUs, summing to 11 min.", "Together these used 5.7 vCPU-hours.", "These runs were for 5 cuts of its faces together."]}}